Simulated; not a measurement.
{"material": "amorphous SiO₂/largely crystalline HfO₂ with an oxide layer of 75% Ti and 25% Yb", "family": "dipole layers between amorphous silica and largely crystalline hafnia", "design": {"dopant": "Ti", "codopant": "Yb", "share": 25}, "added_cations_1e14_per_cm2": {"Ti": 5.44, "Yb": 1.81}, "method": "Learned potentials made this structure. NEP89 quenched the two films, and PET-MAD relaxed them, and then, with every mass set to 25 u, melted the middle of the stack at 5000 K, held it at 3200 K for 4.5 ps, cooled it to 1400 K in 9 ps and then to 100 K, and relaxed it. r²SCAN in VASP at 420 eV (PAW, Γ point, dipole correction) then relaxed it for up to 12 steps, towards 0.12 eV/Å. Atoms tagged 0 stayed where the potentials put them, and those tagged 2 moved as one body. A threshold shift is the vacuum step of a blank, which is the same stack with a layer of HfO₂, less this stack's. The learned potential is poor for open 4f shells, so it melted Lu in place of Yb, and only the DFT relaxation tells the two apart. There Yb is trivalent, with its 4f electrons held in the core, so their levels are left out of the gap. Our DFT code has no PAW file of Eu, Gd or Yb with 4f in the core, so VASP calculated these cells. The undoped ones are our DFT code's.", "check_against_measurements": "This method missed its check: for six elements, differences between mean shifts were 0.32 V off, where 0.25 was allowed and predicting no change gives 0.44. That supports a large change's direction, and not its size. The other quantities are unchecked. Measured with Ti alone, in other stacks: about +0.25 V for 1 nm of its oxide (Maeng et al., Applied Physics Letters 96, 082905, 2010). No measured shift was compared for Yb.", "limits": "There is no silicon channel, gate metal or fixed charge, and the layer was put at the interface by hand. The potentials have no explicit long-range electrostatics. PET-MAD's energies favour large dipoles more than r²SCAN's do, so it probably exaggerates differences between layers. The slab's free faces can set its gap. The melt's height is fixed by an assumed volume for each oxide, which the added thickness mostly repeats.", "note": "This is one small glass. Its step scatters from glass to glass by 0.6 to 1.2 V, depending on the layer, so only the mean of many is a prediction. A state's shares are of its weight inside VASP's PAW spheres, and another division would give other shares.", "zero_of_the_shifts": "The blank only adds HfO₂ to HfO₂, which should shift nothing, yet its vacuum step lies 0.26 ± 0.05 V from that of the stack with no layer, for an unknown cause. So the zero of these shifts is unsure by about that much, and those from the blank were mostly more negative than the measured ones. This layer's mean shift is negative from the blank and positive from the stack with no layer, so the calculation doesn't show which way it moves a threshold.", "threshold_shift_of_all_cells_V": {"mean": -0.087, "standard_error": 0.07, "cells": 126, "mean_from_the_stack_with_no_layer": 0.182}, "r2SCAN": {"vacuum_step_hafnia_less_silica_eV": -0.547, "slab_gap_eV": 2.277, "highest_filled_state_shares": {"O": 0.9, "Si": 0.0, "Hf": 0.1, "Ti": 0.0, "Yb": 0.0}, "lowest_empty_state_shares": {"O": 0.1, "Si": 0.01, "Hf": 0.02, "Ti": 0.87, "Yb": 0.0}, "threshold_shift_V": -0.451, "largest_force_left_eV_per_angstrom": 0.082, "dopants": {"Ti": {"effective_coordination_number": 4.17, "oxygen_bond_angstrom": 1.852, "share_of_its_oxygens_on_Si": 0.45, "share_of_its_oxygens_on_Hf": 0.5}, "Yb": {"effective_coordination_number": 5.69, "oxygen_bond_angstrom": 2.201, "share_of_its_oxygens_on_Si": 0.25, "share_of_its_oxygens_on_Hf": 1.0}}, "Si_O_Si_bridges": 39, "oxygens_on_one_Si": 18, "O_O_bonds": 0}, "structure_from_the_learned_potentials": {"cell_angstrom": [10.5, 10.5, 29.0], "elements": "O O Si Si Si Si O Si O O O Si O O O O O O O O Si Si Si Si O O O O O O O Si O O O O O O Si O Si O O O Si Si Si Si O O Si Si Si O O O Si O O O O O O Si Si Si O O O O O O Hf O O O Hf O Hf O O Hf Hf O Hf O O O O Hf O Hf Hf O O O O O O O O O O O O O O O O Hf O O Hf Hf O Hf O O O O Hf Hf Hf O Hf Hf Hf Hf O O O O O O Hf O O O O Hf Hf O O Hf O O O Ti O O O O Yb Yb O O O O Ti O O O Ti Ti Ti Ti O", "tags": "01000011111001110101001001000010001001101101101111101111101100010011000011211122222122212221112211222121211111121222211212121221121122211211212111111111111111111111111", "positions_angstrom": [[1.488, 1.186, 6.917], [3.716, 1.352, 10.048], [5.208, 3.607, 6.261], [2.001, 6.512, 8.482], [0.108, 1.765, 7.611], [2.524, 10.424, 6.691], [8.993, 0.119, 10.403], [6.396, 1.119, 14.422], [4.677, 3.044, 11.784], [2.909, 1.447, 12.566], [5.32, 0.353, 11.882], [10.142, 4.735, 7.911], [2.964, 9.984, 8.21], [0.362, 6.324, 14.602], [8.622, 7.775, 13.229], [5.125, 8.26, 12.43], [0.076, 7.246, 5.117], [6.572, 4.908, 16.149], [6.92, 10.474, 6.129], [6.62, 4.589, 12.443], [5.449, 0.636, 6.463], [6.545, 5.991, 6.402], [5.653, 4.19, 11.22], [3.738, 6.014, 6.126], [5.057, 3.62, 7.877], [6.561, 3.728, 9.932], [7.717, 6.801, 5.646], [5.443, 2.107, 5.784], [2.614, 6.814, 5.293], [1.752, 9.341, 5.759], [1.845, 7.284, 9.896], [5.653, 4.68, 8.94], [9.348, 0.839, 7.102], [1.266, 7.563, 7.485], [4.66, 9.364, 9.97], [9.539, 5.99, 7.09], [3.376, 6.123, 7.711], [2.182, 6.994, 16.227], [9.804, 4.149, 10.87], [9.103, 8.836, 6.232], [5.59, 9.318, 11.292], [0.263, 1.634, 9.227], [10.342, 3.314, 7.131], [1.033, 9.825, 10.275], [7.733, 3.443, 12.876], [9.23, 7.217, 6.046], [4.224, 1.523, 11.58], [7.397, 6.243, 16.59], [4.812, 5.265, 10.254], [9.365, 4.378, 9.316], [0.028, 0.601, 10.469], [4.172, 0.146, 9.088], [3.666, 7.324, 16.808], [8.727, 3.184, 11.624], [0.776, 3.524, 11.208], [9.609, 8.107, 9.981], [0.681, 8.262, 10.507], [7.96, 9.428, 8.326], [0.25, 1.133, 11.978], [7.097, 8.938, 10.816], [6.523, 4.466, 5.835], [3.907, 4.44, 5.698], [3.986, 0.092, 5.943], [8.389, 9.223, 9.872], [1.427, 7.761, 5.869], [8.323, 10.082, 6.9], [9.722, 5.565, 11.684], [3.23, 6.114, 13.719], [5.176, 6.732, 5.935], [1.083, 5.178, 8.522], [6.45, 5.825, 8.053], [5.37, 0.556, 8.082], [9.355, 9.996, 18.616], [4.608, 7.587, 15.532], [7.534, 4.362, 22.061], [3.723, 3.51, 18.682], [7.974, 3.409, 16.044], [9.225, 5.827, 20.012], [7.535, 8.143, 23.44], [0.539, 6.896, 21.858], [4.034, 4.368, 22.07], [5.785, 5.478, 22.344], [4.032, 8.146, 23.445], [9.308, 3.109, 20.107], [5.785, 0.234, 22.352], [0.534, 4.367, 22.07], [9.284, 1.597, 23.832], [7.752, 0.767, 18.174], [2.283, 1.602, 23.84], [4.034, 2.898, 23.464], [5.784, 1.599, 23.83], [2.312, 10.08, 18.437], [7.61, 7.37, 19.761], [1.462, 4.079, 13.634], [2.284, 9.294, 23.876], [2.284, 4.046, 23.883], [6.916, 6.368, 18.125], [7.8, 8.723, 18.206], [9.281, 4.042, 23.882], [0.537, 9.621, 22.06], [4.027, 1.648, 21.877], [5.614, 5.776, 20.22], [2.283, 6.851, 23.823], [4.167, 0.61, 18.227], [7.533, 1.644, 21.875], [7.759, 3.655, 18.137], [1.253, 1.745, 14.577], [1.098, 3.36, 18.554], [5.746, 8.337, 19.828], [7.707, 1.989, 19.804], [3.99, 6.092, 17.885], [4.022, 6.897, 21.859], [9.662, 4.288, 18.672], [0.536, 8.144, 23.444], [5.786, 9.29, 23.872], [2.284, 0.24, 22.357], [7.534, 9.617, 22.053], [2.357, 5.697, 20.062], [9.104, 0.428, 20.287], [4.033, 9.621, 22.06], [2.899, 0.459, 14.54], [0.534, 2.897, 23.464], [1.105, 2.183, 16.673], [9.286, 6.847, 23.812], [0.62, 7.25, 19.783], [9.284, 5.478, 22.344], [2.284, 5.484, 22.348], [4.225, 1.794, 19.812], [9.614, 8.753, 15.71], [5.787, 4.044, 23.882], [9.849, 3.084, 16.677], [9.002, 5.894, 16.693], [5.782, 6.85, 23.81], [0.536, 1.649, 21.877], [7.534, 2.895, 23.46], [5.915, 2.976, 19.868], [6.872, 1.856, 15.783], [9.283, 9.287, 23.87], [2.335, 8.361, 19.874], [4.089, 7.218, 19.806], [9.286, 0.234, 22.353], [5.847, 0.506, 20.223], [7.533, 6.89, 21.856], [0.14, 7.21, 16.519], [0.563, 8.578, 18.028], [2.418, 0.473, 16.45], [4.793, 0.948, 14.552], [8.114, 8.687, 14.702], [3.832, 8.58, 17.828], [2.82, 9.088, 13.948], [8.517, 3.925, 14.187], [2.476, 0.592, 20.128], [5.979, 9.935, 18.377], [5.723, 4.543, 18.484], [0.485, 0.689, 17.969], [0.629, 5.923, 18.166], [0.702, 7.908, 12.094], [7.126, 10.169, 14.367], [2.335, 4.64, 18.363], [2.164, 4.146, 16.342], [9.443, 8.358, 20.015], [6.931, 2.063, 13.204], [3.993, 7.742, 13.793], [10.082, 6.782, 12.921], [1.972, 5.266, 14.768], [1.273, 2.469, 12.661], [7.144, 7.491, 15.628]]}, "structure_after_r2SCAN": {"cell_angstrom": [10.5, 10.5, 29.0], "elements": "O O Si Si Si Si O Si O O O Si O O O O O O O O Si Si Si Si O O O O O O O Si O O O O O O Si O Si O O O Si Si Si Si O O Si Si Si O O O Si O O O O O O Si Si Si O O O O O O Hf O O O Hf O Hf O O Hf Hf O Hf O O O O Hf O Hf Hf O O O O O O O O O O O O O O O O Hf O O Hf Hf O Hf O O O O Hf Hf Hf O Hf Hf Hf Hf O O O O O O Hf O O O O Hf Hf O O Hf O O O Ti O O O O Yb Yb O O O O Ti O O O Ti Ti Ti Ti O", "tags": "01000011111001110101001001000010001001101101101111101111101100010011000011211122222122212221112211222121211111121222211212121221121122211211212111111111111111111111111", "positions_angstrom": [[1.488, 1.186, 6.917], [3.735, 1.385, 10.033], [5.208, 3.607, 6.261], [2.001, 6.512, 8.482], [0.108, 1.765, 7.611], [2.524, 10.424, 6.691], [9.048, 0.183, 10.394], [6.514, 1.375, 14.482], [4.724, 3.126, 11.783], [2.968, 1.563, 12.572], [5.404, 0.486, 11.843], [10.142, 4.735, 7.911], [2.964, 9.984, 8.21], [0.526, 6.553, 14.654], [8.76, 7.966, 13.236], [5.246, 8.432, 12.504], [0.076, 7.246, 5.117], [6.827, 5.281, 16.224], [6.92, 10.474, 6.129], [6.645, 4.766, 12.425], [5.449, 0.636, 6.463], [6.545, 5.991, 6.402], [5.69, 4.279, 11.226], [3.738, 6.014, 6.126], [5.057, 3.62, 7.877], [6.587, 3.767, 9.942], [7.717, 6.801, 5.646], [5.443, 2.107, 5.784], [2.614, 6.814, 5.293], [1.752, 9.341, 5.759], [1.854, 7.31, 9.883], [5.653, 4.68, 8.94], [9.348, 0.839, 7.102], [1.266, 7.563, 7.485], [4.666, 9.402, 10.016], [9.539, 5.99, 7.09], [3.376, 6.123, 7.711], [2.408, 7.374, 16.215], [9.854, 4.297, 10.89], [9.103, 8.836, 6.232], [5.651, 9.433, 11.303], [0.294, 1.685, 9.22], [10.342, 3.314, 7.131], [1.079, 9.892, 10.274], [7.786, 3.676, 12.929], [9.23, 7.217, 6.046], [4.264, 1.614, 11.554], [7.665, 6.613, 16.659], [4.818, 5.301, 10.234], [9.374, 4.443, 9.335], [0.083, 0.676, 10.485], [4.172, 0.146, 9.088], [3.88, 7.703, 16.834], [8.79, 3.371, 11.701], [0.818, 3.652, 11.202], [9.657, 8.177, 9.991], [0.73, 8.325, 10.51], [7.96, 9.428, 8.326], [0.331, 1.246, 11.973], [7.14, 9.03, 10.813], [6.523, 4.466, 5.835], [3.907, 4.44, 5.698], [3.986, 0.092, 5.943], [8.433, 9.286, 9.872], [1.427, 7.761, 5.869], [8.323, 10.082, 6.9], [9.803, 5.731, 11.675], [3.407, 6.351, 13.747], [5.176, 6.732, 5.935], [1.083, 5.178, 8.522], [6.45, 5.825, 8.053], [5.37, 0.556, 8.082], [9.61, 10.452, 18.674], [4.872, 7.838, 15.573], [7.796, 4.862, 22.078], [3.937, 3.933, 18.75], [8.104, 3.674, 16.13], [9.489, 6.318, 20.008], [7.797, 8.643, 23.457], [0.802, 7.396, 21.876], [4.297, 4.868, 22.088], [6.047, 5.979, 22.362], [4.295, 8.646, 23.463], [9.536, 3.616, 20.125], [6.047, 0.735, 22.37], [0.797, 4.867, 22.088], [9.546, 2.097, 23.85], [8.046, 1.248, 18.184], [2.546, 2.102, 23.857], [4.296, 3.398, 23.481], [6.047, 2.099, 23.848], [2.58, 10.527, 18.471], [7.865, 7.847, 19.79], [1.632, 4.308, 13.557], [2.547, 9.794, 23.894], [2.546, 4.547, 23.901], [7.17, 6.801, 18.183], [8.067, 9.183, 18.245], [9.543, 4.542, 23.899], [0.799, 10.121, 22.078], [4.289, 2.149, 21.894], [5.847, 6.252, 20.253], [2.545, 7.352, 23.841], [4.417, 1.038, 18.258], [7.795, 2.144, 21.892], [7.982, 4.074, 18.172], [1.343, 2.007, 14.584], [1.28, 3.801, 18.538], [5.986, 8.802, 19.808], [7.966, 2.463, 19.836], [4.183, 6.504, 17.948], [4.285, 7.397, 21.877], [9.879, 4.758, 18.668], [0.798, 8.644, 23.462], [6.049, 9.79, 23.889], [2.547, 0.74, 22.375], [7.797, 10.117, 22.071], [2.594, 6.138, 20.111], [9.35, 0.918, 20.314], [4.295, 10.121, 22.078], [3.012, 0.734, 14.578], [0.796, 3.397, 23.482], [1.291, 2.585, 16.705], [9.548, 7.347, 23.829], [0.843, 7.713, 19.804], [9.547, 5.978, 22.361], [2.546, 5.984, 22.366], [4.494, 2.226, 19.846], [9.914, 9.089, 15.62], [6.05, 4.544, 23.9], [10.011, 3.406, 16.656], [9.272, 6.292, 16.794], [6.045, 7.35, 23.828], [0.798, 2.149, 21.895], [7.796, 3.395, 23.478], [6.159, 3.427, 19.897], [6.919, 2.176, 15.835], [9.545, 9.788, 23.887], [2.58, 8.804, 19.864], [4.349, 7.693, 19.845], [9.548, 0.734, 22.371], [6.123, 0.97, 20.234], [7.795, 7.391, 21.874], [0.407, 7.599, 16.537], [0.761, 8.982, 18.026], [2.646, 0.938, 16.488], [4.92, 1.128, 14.539], [8.377, 8.998, 14.685], [4.045, 9.006, 17.789], [2.944, 9.348, 14.099], [8.548, 4.192, 14.242], [2.75, 1.04, 20.155], [6.26, 10.41, 18.38], [5.943, 4.994, 18.541], [0.752, 1.099, 18.038], [0.901, 6.354, 18.2], [0.811, 8.018, 12.109], [7.338, 10.478, 14.439], [2.557, 5.084, 18.463], [2.352, 4.452, 16.319], [9.699, 8.839, 20.068], [6.998, 2.291, 13.235], [4.13, 7.992, 13.889], [10.188, 6.91, 12.972], [2.122, 5.489, 14.74], [1.33, 2.625, 12.686], [7.424, 7.864, 15.695]]}, "run_times": ["melt and quench of 2 cells with the learned potential PET-MAD, 64 runs (167 atoms): 2,597 to 5,814 s each on 4 vCPUs (AMD EPYC, Intel Xeon).", "r²SCAN relaxation in VASP, 128 runs (167 atoms): 1,083 to 16,173 s each on 16 vCPUs (AMD EPYC, Intel Xeon).", "HSE06 single point in VASP, 4 runs (167 atoms): 1,856 to 2,210 s each on 16 vCPUs (AMD EPYC, Intel Xeon)."]}